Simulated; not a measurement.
{"series": "Wet etching of SiF₃–NHSi(OH)₃, with 3 further water molecules", "what_changes": "the etchant", "about": "These values are gathered from the members' own records, and the series may have further members that aren't given here. A pair of members is compared in the methods that have both. The methods disagree on it if two put it in opposite orders, each by more than any stated margin, and it's otherwise too close to tell if one is within that margin. Signs are counted likewise. A percentage is null where the mean size is within the margin. Agreement between methods doesn't show that they're right.", "quantities": [{"quantity": "the free-energy barrier at 25 °C, in kJ/mol, as the largest rise from the separate reactants, their complex or an intermediate", "methods_and_checks": ["Each cluster is a free molecule, whose name gives the bond that breaks after a dash, or as atoms 1 and 2 of its SMILES, and one step's rate isn't a film's etch rate. The functionals' values are def2-TZVPD single points by PySCF 2.15.1, in SMD water unless another continuum is named, on B3LYP-D4's structures, which a learned potential proposed, and with B3LYP-D4's vibrations. Any CCSD(T) is Psi4 1.11's DLPNO, with MP2's correction to the basis limit and ωB97M-V's solvation. The separate reactants are the cluster alone, and the etchant with its waters, each at 1 mol/L but for water, which is pure. Every method's barrier is along the path whose top is the lowest found by ωB97M-V, though it may start from a minimum beside that path, and every method's highest free energy is on that same path, which needn't be the lowest by the other methods. These calculations missed their check against measurements. ωB97M-V's barriers are 13 kJ/mol (17%) off on average for molecules in water, and order 49 of 53 clearly different pairs rightly, but its differences are about as far off as the measured ones are large. Against films' etch rates it's 27 kJ/mol (30%) off for Si, Ge and their compounds, and 44 (54%) too low for metals' oxides. It orders only 24 of 35 clear pairs of films rightly, and wrongly makes nitride faster than silica in dilute HF, and Ge slower than Si in H₂O₂.", {"for": ["OH⁻", "H₃O⁺ (hydrolysis)"], "about": "Water's own path also runs in such a bath, so a barrier above water's doesn't mean that this etchant slows the step."}, {"for": ["HF with H₃O⁺"], "about": "The etchant's parts start together, and the cost of bringing them together from a dilute bath is left out."}], "members": [{"member": "water", "note": "Associative.", "ωB97M-V": 17.9, "PBE0-D3(BJ)": 16.7, "r²SCAN-D4": 16.2, "LC-ωPBE-D3(BJ)": 20.0, "ωB97M-V in C-PCM": 25.9}, {"member": "OH⁻", "note": "Associative.", "ωB97M-V": 65.8, "PBE0-D3(BJ)": 61.2, "r²SCAN-D4": 56.1, "LC-ωPBE-D3(BJ)": 61.3, "ωB97M-V in C-PCM": 65.1}, {"member": "H₃O⁺ (hydrolysis)", "note": "Associative.", "ωB97M-V": 57.8, "PBE0-D3(BJ)": 53.5, "r²SCAN-D4": 49.9, "LC-ωPBE-D3(BJ)": 56.3, "ωB97M-V in C-PCM": 75.1}, {"member": "HF", "note": "Associative.", "ωB97M-V": 35.6, "PBE0-D3(BJ)": 28.1, "r²SCAN-D4": 29.2, "LC-ωPBE-D3(BJ)": 36.2, "ωB97M-V in C-PCM": 34.5}, {"member": "F⁻", "note": "Associative.", "ωB97M-V": 51.5, "PBE0-D3(BJ)": 44.2, "r²SCAN-D4": 36.3, "LC-ωPBE-D3(BJ)": 45.8, "ωB97M-V in C-PCM": 49.4}, {"member": "HF₂⁻", "note": "Associative. Its record lists a doubt.", "ωB97M-V": 29.0, "PBE0-D3(BJ)": 22.4, "r²SCAN-D4": 24.2, "LC-ωPBE-D3(BJ)": 31.0, "ωB97M-V in C-PCM": 29.7}, {"member": "HF with H₃O⁺", "note": "Associative. Its zero leaves out the coming together of HF and H₃O⁺ from a dilute bath, whose free energy is +21 kJ/mol by ωB97M-V at 1 mol/L, from three waters round each.", "ωB97M-V": 38.6, "PBE0-D3(BJ)": 38.7, "r²SCAN-D4": 33.7, "LC-ωPBE-D3(BJ)": 42.5, "ωB97M-V in C-PCM": 45.6}, {"member": "H₃PO₄", "note": "Associative. Its record lists a doubt.", "ωB97M-V": 34.3, "PBE0-D3(BJ)": 30.3, "r²SCAN-D4": 31.3, "LC-ωPBE-D3(BJ)": 37.4, "ωB97M-V in C-PCM": 41.3}], "agreement": {"margin": 4.0, "all methods": {"on_each_member's_sign": {"agree": 8, "disagree": 0}, "on_each_pair's_order": {"agree": 22, "disagree": 1, "too_close_to_tell": 5}}, "PBE0-D3(BJ) against ωB97M-V": {"on_each_member's_sign": {"agree": 8, "disagree": 0}, "on_each_pair's_order": {"agree": 26, "disagree": 0, "too_close_to_tell": 2}, "mean_difference": -4.42, "mean_absolute_difference_as_percent_of_the_mean_size": 10.8, "mean_absolute_difference_in_changes_between_members_as_percent_of_their_mean_size": 17.2}, "r²SCAN-D4 against ωB97M-V": {"on_each_member's_sign": {"agree": 8, "disagree": 0}, "on_each_pair's_order": {"agree": 24, "disagree": 0, "too_close_to_tell": 4}, "mean_difference": -6.7, "mean_absolute_difference_as_percent_of_the_mean_size": 16.2, "mean_absolute_difference_in_changes_between_members_as_percent_of_their_mean_size": 26.0}, "LC-ωPBE-D3(BJ) against ωB97M-V": {"on_each_member's_sign": {"agree": 8, "disagree": 0}, "on_each_pair's_order": {"agree": 25, "disagree": 0, "too_close_to_tell": 3}, "mean_difference": 0.0, "mean_absolute_difference_as_percent_of_the_mean_size": 7.1, "mean_absolute_difference_in_changes_between_members_as_percent_of_their_mean_size": 22.0}, "ωB97M-V in C-PCM against ωB97M-V": {"on_each_member's_sign": {"agree": 8, "disagree": 0}, "on_each_pair's_order": {"agree": 23, "disagree": 1, "too_close_to_tell": 4}, "mean_difference": 4.51, "mean_absolute_difference_as_percent_of_the_mean_size": 13.3, "mean_absolute_difference_in_changes_between_members_as_percent_of_their_mean_size": 39.5}}}, {"quantity": "the path's highest free energy above the separate reactants at 25 °C, in kJ/mol", "methods_and_checks": ["Each cluster is a free molecule, whose name gives the bond that breaks after a dash, or as atoms 1 and 2 of its SMILES, and one step's rate isn't a film's etch rate. The functionals' values are def2-TZVPD single points by PySCF 2.15.1, in SMD water unless another continuum is named, on B3LYP-D4's structures, which a learned potential proposed, and with B3LYP-D4's vibrations. Any CCSD(T) is Psi4 1.11's DLPNO, with MP2's correction to the basis limit and ωB97M-V's solvation. The separate reactants are the cluster alone, and the etchant with its waters, each at 1 mol/L but for water, which is pure. Every method's barrier is along the path whose top is the lowest found by ωB97M-V, though it may start from a minimum beside that path, and every method's highest free energy is on that same path, which needn't be the lowest by the other methods. These calculations missed their check against measurements. ωB97M-V's barriers are 13 kJ/mol (17%) off on average for molecules in water, and order 49 of 53 clearly different pairs rightly, but its differences are about as far off as the measured ones are large. Against films' etch rates it's 27 kJ/mol (30%) off for Si, Ge and their compounds, and 44 (54%) too low for metals' oxides. It orders only 24 of 35 clear pairs of films rightly, and wrongly makes nitride faster than silica in dilute HF, and Ge slower than Si in H₂O₂.", {"for": ["OH⁻", "H₃O⁺ (hydrolysis)"], "about": "Water's own path also runs in such a bath, so a barrier above water's doesn't mean that this etchant slows the step."}, {"for": ["HF with H₃O⁺"], "about": "The etchant's parts start together, and the cost of bringing them together from a dilute bath is left out."}], "members": [{"member": "water", "ωB97M-V": 17.9, "PBE0-D3(BJ)": 16.7, "r²SCAN-D4": 15.9, "LC-ωPBE-D3(BJ)": 20.0, "ωB97M-V in C-PCM": 25.9}, {"member": "OH⁻", "ωB97M-V": -6.7, "PBE0-D3(BJ)": -5.2, "r²SCAN-D4": -10.4, "LC-ωPBE-D3(BJ)": -1.2, "ωB97M-V in C-PCM": -10.0}, {"member": "H₃O⁺ (hydrolysis)", "ωB97M-V": 57.8, "PBE0-D3(BJ)": 53.5, "r²SCAN-D4": 49.9, "LC-ωPBE-D3(BJ)": 56.3, "ωB97M-V in C-PCM": 75.1}, {"member": "HF", "ωB97M-V": 27.7, "PBE0-D3(BJ)": 27.6, "r²SCAN-D4": 20.6, "LC-ωPBE-D3(BJ)": 29.7, "ωB97M-V in C-PCM": 34.5}, {"member": "F⁻", "ωB97M-V": 16.3, "PBE0-D3(BJ)": 15.8, "r²SCAN-D4": 7.6, "LC-ωPBE-D3(BJ)": 22.2, "ωB97M-V in C-PCM": 14.2}, {"member": "HF₂⁻", "ωB97M-V": 29.0, "PBE0-D3(BJ)": 21.6, "r²SCAN-D4": 17.8, "LC-ωPBE-D3(BJ)": 31.0, "ωB97M-V in C-PCM": 22.4}, {"member": "HF with H₃O⁺", "ωB97M-V": 35.5, "PBE0-D3(BJ)": 38.7, "r²SCAN-D4": 33.7, "LC-ωPBE-D3(BJ)": 42.5, "ωB97M-V in C-PCM": 45.6}, {"member": "H₃PO₄", "ωB97M-V": 32.6, "PBE0-D3(BJ)": 23.8, "r²SCAN-D4": 20.4, "LC-ωPBE-D3(BJ)": 25.5, "ωB97M-V in C-PCM": 41.3}], "agreement": {"margin": 4.0, "all methods": {"on_each_member's_sign": {"agree": 7, "disagree": 0, "too_close_to_tell": 1}, "on_each_pair's_order": {"agree": 21, "disagree": 2, "too_close_to_tell": 5}}, "PBE0-D3(BJ) against ωB97M-V": {"on_each_member's_sign": {"agree": 8, "disagree": 0}, "on_each_pair's_order": {"agree": 23, "disagree": 0, "too_close_to_tell": 5}, "mean_difference": -2.2, "mean_absolute_difference_as_percent_of_the_mean_size": 12.1, "mean_absolute_difference_in_changes_between_members_as_percent_of_their_mean_size": 23.9}, "r²SCAN-D4 against ωB97M-V": {"on_each_member's_sign": {"agree": 8, "disagree": 0}, "on_each_pair's_order": {"agree": 22, "disagree": 0, "too_close_to_tell": 6}, "mean_difference": -6.82, "mean_absolute_difference_as_percent_of_the_mean_size": 24.4, "mean_absolute_difference_in_changes_between_members_as_percent_of_their_mean_size": 22.7}, "LC-ωPBE-D3(BJ) against ωB97M-V": {"on_each_member's_sign": {"agree": 7, "disagree": 0, "too_close_to_tell": 1}, "on_each_pair's_order": {"agree": 22, "disagree": 1, "too_close_to_tell": 5}, "mean_difference": 1.99, "mean_absolute_difference_as_percent_of_the_mean_size": 14.8, "mean_absolute_difference_in_changes_between_members_as_percent_of_their_mean_size": 24.7}, "ωB97M-V in C-PCM against ωB97M-V": {"on_each_member's_sign": {"agree": 8, "disagree": 0}, "on_each_pair's_order": {"agree": 23, "disagree": 0, "too_close_to_tell": 5}, "mean_difference": 4.86, "mean_absolute_difference_as_percent_of_the_mean_size": 28.1, "mean_absolute_difference_in_changes_between_members_as_percent_of_their_mean_size": 45.2}}}, {"quantity": "the free energy of the whole reaction with the neutral reagent, between separate molecules with no explicit water at 25 °C, in kJ/mol", "methods_and_checks": ["Each cluster is a free molecule, whose name gives the bond that breaks after a dash, or as atoms 1 and 2 of its SMILES, and one step's rate isn't a film's etch rate. The functionals' values are def2-TZVPD single points by PySCF 2.15.1, in SMD water unless another continuum is named, on B3LYP-D4's structures, which a learned potential proposed, and with B3LYP-D4's vibrations. Any CCSD(T) is Psi4 1.11's DLPNO, with MP2's correction to the basis limit and ωB97M-V's solvation. The separate reactants are the cluster alone, and the etchant with its waters, each at 1 mol/L but for water, which is pure.", "Against eight measured equilibria, ωB97M-V's net reactions are 28 kJ/mol (109%) too favourable for the four in which HF replaces a borate's OH, and 6 (47%) off on average for the rest.", {"for": ["HF"], "about": "Against the NBS tables (Wagman et al., J. Phys. Chem. Ref. Data 11, Suppl. 2, 1982), ωB97M-V in SMD hydrates a lone HF 14 kJ/mol (43%) too weakly, and a water 4 kJ/mol (16%) too strongly, which by itself makes the side with HF too high."}], "members": [{"member": "water", "ωB97M-V": -31.3, "PBE0-D3(BJ)": -29.8, "r²SCAN-D4": -34.2, "LC-ωPBE-D3(BJ)": -28.2, "CCSD(T)": -32.3, "ωB97M-V in C-PCM": -35.0}, {"member": "HF", "ωB97M-V": -43.1, "PBE0-D3(BJ)": -40.6, "r²SCAN-D4": -48.9, "LC-ωPBE-D3(BJ)": -37.7, "CCSD(T)": -46.7, "ωB97M-V in C-PCM": -44.3}, {"member": "H₃PO₄", "ωB97M-V": -6.9, "PBE0-D3(BJ)": -5.9, "r²SCAN-D4": -9.3, "LC-ωPBE-D3(BJ)": -5.2, "CCSD(T)": -9.8, "ωB97M-V in C-PCM": -9.8}], "agreement": {"margin": 4.0, "all methods": {"on_each_member's_sign": {"agree": 3, "disagree": 0}, "on_each_pair's_order": {"agree": 3, "disagree": 0}}, "PBE0-D3(BJ) against ωB97M-V": {"on_each_member's_sign": {"agree": 3, "disagree": 0}, "on_each_pair's_order": {"agree": 3, "disagree": 0}, "mean_difference": 1.67, "mean_absolute_difference_as_percent_of_the_mean_size": 6.2, "mean_absolute_difference_in_changes_between_members_as_percent_of_their_mean_size": 4.1}, "r²SCAN-D4 against ωB97M-V": {"on_each_member's_sign": {"agree": 3, "disagree": 0}, "on_each_pair's_order": {"agree": 3, "disagree": 0}, "mean_difference": -3.7, "mean_absolute_difference_as_percent_of_the_mean_size": 13.7, "mean_absolute_difference_in_changes_between_members_as_percent_of_their_mean_size": 9.4}, "LC-ωPBE-D3(BJ) against ωB97M-V": {"on_each_member's_sign": {"agree": 3, "disagree": 0}, "on_each_pair's_order": {"agree": 3, "disagree": 0}, "mean_difference": 3.4, "mean_absolute_difference_as_percent_of_the_mean_size": 12.5, "mean_absolute_difference_in_changes_between_members_as_percent_of_their_mean_size": 10.2}, "CCSD(T) against ωB97M-V": {"on_each_member's_sign": {"agree": 3, "disagree": 0}, "on_each_pair's_order": {"agree": 3, "disagree": 0}, "mean_difference": -2.5, "mean_absolute_difference_as_percent_of_the_mean_size": 9.2, "mean_absolute_difference_in_changes_between_members_as_percent_of_their_mean_size": 7.2}, "ωB97M-V in C-PCM against ωB97M-V": {"on_each_member's_sign": {"agree": 3, "disagree": 0}, "on_each_pair's_order": {"agree": 3, "disagree": 0}, "mean_difference": -2.6, "mean_absolute_difference_as_percent_of_the_mean_size": 9.6, "mean_absolute_difference_in_changes_between_members_as_percent_of_their_mean_size": 6.9}}}]}